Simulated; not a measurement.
{"formula": "Sr2MgCu3Sn4", "space_group": "P-4m2", "property": "plasma frequency and Fermi velocity", "method": {"name": "r²SCAN", "program": "The DFT code and BoltzTraP2 26.3.1", "known_error": "In our tests on 28 metals, its plasma frequencies missed the measured ones by 13% in the median and were mostly too high, most of all in the magnets Fe and FeSn, at 1.7 and 2.6 times the measured."}, "notes": ["BoltzTraP2 interpolated the bands from 594 irreducible k-points. The sums over the Fermi surface are at 300 K, without spin–orbit coupling. The plasma frequency is Drude's, unscreened. All electrons are taken to have one mean free path λ, which isn't calculated. Correlations that make electrons heavier are left out."], "values": {"plasma_frequency_eV": 4.69, "rms_fermi_velocity_1e5_m_per_s": 7.35, "resistivity_times_mean_free_path_1e-16_ohm_m2": 17.1, "lowest_plasma_frequency_eV": 3.5, "highest_plasma_frequency_eV": 5.18, "resistivity_times_mean_free_path_along_best_axis_1e-16_ohm_m2": 14.0, "resistivity_times_mean_free_path_along_worst_axis_1e-16_ohm_m2": 30.5}, "structure": {"cell": {"a": 4.523, "c": 11.391}, "sites": [["Sr", "2g", 0, 0.5, 0.2546], ["Mg", "1a", 0, 0, 0], ["Cu", "1b", 0.5, 0.5, 0], ["Cu", "2g", 0, 0.5, 0.6296], ["Sn", "1c", 0.5, 0.5, 0.5], ["Sn", "1d", 0, 0, 0.5], ["Sn", "2g", 0, 0.5, 0.8571]], "relaxed_in": "r²SCAN", "starting_structure": "a calculated one from the Alexandria database"}, "ground_state": {"method": "r²SCAN", "program": "dft", "energy_above_hull_meV_per_atom": 36, "magnetic_order": "none"}, "notes_on_the_results": {"notes": ["The plasma frequency is 5.18 eV in the ab plane and 3.50 along c, with a root mean square of 4.69. On their own k-mesh, these sums have 0.36 states per eV and atom at the Fermi level.", "The resistivity times λ is 14.0 × 10⁻¹⁶ Ω m² in the ab plane and 30.5 along c, with a harmonic mean of 17.1."]}, "run_times": {"this_property": ["r²SCAN single point with band energies (10 atoms, 196 k-points, bands at 42 k-points): 47 s on 4 vCPUs (Intel Xeon).", "r²SCAN single point with band energies, 6 runs (10 atoms, 196 k-points): from 16 s (bands at 594 k-points) to 42 s (bands at 234 k-points) on 16 vCPUs, summing to 2.4 min.", "BoltzTraP2, band interpolation and Boltzmann transport, 4 runs (10 atoms, 5 bands): from 5 s (98 irreducible k-points) to 7 s (594 irreducible k-points) on 4 vCPUs (Intel Xeon), summing to 25 s.", "Together these used 43 vCPU-minutes."]}}